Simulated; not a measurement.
{"formula": "VW2Mo5", "space_group": "I4/mmm", "property": "orbital make-up of the electronic states", "method": {"name": "r²SCAN, with Löwdin's projections of the states", "program": "our DFT code", "known_error": "In our tests on 61 crystals, our DFT code and VASP agreed within 0.05 eV on a centre and 1 point on a share nine times in ten, but another choice of orbitals often changes a share by 10 to 60% of itself, and typically moves a centre by 0.1 eV, or by 0.3 for an early metal's d and 0.7 for a metal's p."}, "notes": ["Our DFT code projects the states on free atoms' orbitals, made orthogonal by Löwdin's method, and our own script averages over energy, so counts and shares are approximate.", "A shell's centre is the mean energy of the middle 80% of its filled states, over all its element's atoms, and its marks are the means around their 10% and 90% points. Its count includes its share of the bonds, so a formally empty shell has one too.", "Energies are from the Fermi level, and states are counted down to −17 eV. A shell may have gaps between its marks, so its centre is a mean and needn't be a level. Weight in a distant band can pull a mark far out, and the centre too.", "Densities of states are of both spins, and are converged to about 5%, except beside narrow peaks and in dips. Those at the Fermi level are averaged over about 0.1 eV, so beside a steep edge they take in its tail.", "The rest of the states lies in shells that aren't named, such as most elements' outer s, or in no orbital, as between the atoms. Most metals' empty p shells aren't projected on, so their neighbours' counts and shares take in part of that weight.", "These states are calculated without spin–orbit coupling, which would split W 5d."], "structure": {"cell": {"a": 6.274, "c": 6.27}, "sites": [["V", "2a", 0, 0, 0], ["W", "4c", 0, 0.5, 0], ["Mo", "2b", 0, 0, 0.5], ["Mo", "8f", 0.25, 0.25, 0.25]], "relaxed_in": "r²SCAN", "starting_structure": "a calculated one from the Alexandria database"}, "values": {"filled_shells": {"V 3d": {"electrons_per_atom": 3.8, "centre_eV": -1.92, "lower_mark_eV": -4.0, "upper_mark_eV": -0.7}, "W 5d": {"electrons_per_atom": 4.8, "centre_eV": -2.98, "lower_mark_eV": -4.8, "upper_mark_eV": -1.2}, "Mo 4d": {"electrons_per_atom": 5.2, "centre_eV": -2.83, "lower_mark_eV": -4.8, "upper_mark_eV": -1.0}}, "states_at_the_fermi_level_per_eV_per_atom": 0.47, "mean_states_per_eV_per_atom_in_ranges_from_the_fermi_level": {"−1.5 to 0 eV": 0.77, "−0.3 to 0 eV": 0.45, "0 to 0.3 eV": 0.54, "0 to 1.5 eV": 0.81}, "shares_at_the_fermi_level_percent": {"Mo 4d": 56, "W 5d": 15, "V 3d": 14, "the rest": 16}, "states_at_the_fermi_level_per_eV_per_atom_of_its_element": {"V 3d": 0.52, "W 5d": 0.28, "Mo 4d": 0.42}}, "ground_state": {"method": "r²SCAN", "program": "our DFT code", "energy_above_hull_meV_per_atom": 7, "magnetic_order": "none"}, "notes_on_the_results": {"notes": ["Within 1.5 eV of the Fermi level the density of states, per eV and atom and averaged over about 0.1 eV, is highest (1.36) at the lower end of that range. Within 1.5 eV of the Fermi level it is lowest (0.40) at −0.35 eV."]}, "run_times": {"this_property": ["Our DFT code, r²SCAN single point with density of states (8 atoms, 8×8×8 k-mesh, 15×15×15 k-mesh for the density of states): 18 s on 16 vCPUs (AMD EPYC)."]}}